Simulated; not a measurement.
{"molecule": "MePO3H2", "what": "The cross section and rate for the ionisation of methylphosphonic acid by electrons, with its polarisability, in the gas", "formula": "CH5O3P", "smiles": "CP(O)(O)=O", "about": "Each species is calculated as one molecule in vacuum, in its lowest form found. Molecules are chosen to fill series, and some have never been made.", "series": ["The ions of the phosphonic acids RPO(OH)2, in the gas"], "method": {"structure": "The lowest form found of the neutral, a singlet, from starts that the learned potential OrbMol-v2 proposed. It was relaxed in ωB97X-D3(BJ), in PySCF.", "cross_section": "The binary-encounter-Bethe (BEB) model of Kim and Rudd (Phys. Rev. A 50, 3954), a formula with no fitted constant, on the binding and kinetic energies of Hartree–Fock orbitals from PySCF 2.15.1. Those are in def2-TZVP. The level with the largest share (99%) of the orbital that ωB97X-D3(BJ)'s ion lacks is moved to ωB97M-V's vertical ionisation energy, as is any that lies above that, and the others keep Hartree–Fock's energies, which are often too deep. The rates depend strongly on those levels, so they're rougher than the peak. It's the total over all the ions that a collision gives, but leaves out excitation followed by autoionisation. Orbitals of like energies are listed together. Atoms beyond Ne have that basis uncontracted, and SBKJC core potentials, after Huo and Kim (Chem. Phys. Lett. 319, 576). Ionisation from those cores is left out.", "on_G₀W₀'s_levels": "The same sum, on ωB97X-D3(BJ)'s orbitals in that basis, with their binding energies from PySCF's G₀W₀ (density-fitted, by analytic continuation), and with no level moved. Each estimates a band of the photoelectron spectrum, without spin–orbit coupling, though beyond about 20 eV a real band often breaks up into satellites. Levels that DFT puts deeper than 40 eV only keep DFT's energies, and are marked so. A level's make-up is Löwdin's, in the free atoms' orbitals.", "dipole_and_polarisability": "ωB97M-V without its VV10 term, in PySCF, with all electrons in x2c-TZVPPall and diffuse functions. The polarisability is the electronic part alone, from the dipole in small static fields."}, "checks_against_measurements": ["On 13 measured peak cross sections of main-group molecules (etchants, CO2 and halides of Si, Ga, Ge and Sn), BEB on Hartree–Fock's levels is off by a mean of 1.54 Å² (20.6%), and it misses the limits that were set beforehand (20% in values, 50% in their differences, and 85% of those with the right sign). Its mean signed error is -9.8%, and its largest is 3.71 Å². Its differences between related molecules are 38% off, and 10 of the 11 that are clearly not zero have the right sign. On those 13, BEB on G₀W₀'s levels is off by 22.7%, and misses the limits too. On 7 more (alcohols, oxides of nitrogen and C2H2), which are too few to judge, the two are off by 12.5% and 20.6%, or 16.1% and 19.5% with a rough value for SiMe4.", "The rates, and the cross sections away from the peak, aren't checked.", "On 240 measured photoelectron bands up to 20 eV, of 50 small closed-shell molecules with no metal (matched in order), G₀W₀ is off by a mean of 0.24 eV (1.6%) and at most 1.0 eV, which passes the limit of 3% that was set beforehand. On 58 measured first bands of closed shells, many with heavy atoms, G₀W₀ is off by a mean of 0.15 eV (1.3%) and at most 0.5 eV, which passes the limit of 3% that was set beforehand. Radicals' aren't checked.", "On 16 measured polarisabilities (of hydrides, halides, three metallocenes and OsO4), ωB97M-V is off by a mean of 0.31 Å³ (3.6%), which passes the limit of 6% that was set beforehand, as do its trends. Its mean signed error is -2.2%, and its largest is 0.93 Å³. Its differences between related molecules are 11% off, and 23 of the 23 that are clearly not zero have the right sign."], "vertical_ionisation_energy_eV": {"ωB97M-V": 10.99, "PBE0-D3(BJ)": 10.83, "r²SCAN-D4": 10.72, "B2GP-PLYP-D3(BJ)": 11.11, "CCSD(T)": 11.17}, "Hartree–Fock_orbitals_[binding_eV,kinetic_eV,electrons]": [[12.4, 54.8, 2, "moved to the ionisation energy"], [12.6, 60.4, 2], [14.4, 49.6, 2], [14.5, 60.5, 2], [15.1, 57.3, 2], [16.1, 32.2, 4], [17.2, 55.1, 2], [17.5, 42.4, 2], [18.4, 54.1, 2], [20.2, 49.9, 2], [22.6, 42.8, 2], [27.4, 33.4, 2], [35.2, 71.3, 2], [37.6, 72.7, 2], [39.0, 62.8, 2], [305.9, 435.8, 2], [559.7, 794.4, 6]], "BEB_cross_section_Å²": {"12 eV": 0.0751, "15 eV": 0.47, "20 eV": 2.11, "30 eV": 5.3, "50 eV": 8.47, "70 eV": 9.54, "100 eV": 9.76, "200 eV": 8.28, "500 eV": 5.11, "1000 eV": 3.16}, "its_peak": {"eV": 92, "Å²": 9.78}, "BEB_rate_coefficient_for_Maxwellian_electrons_m³_per_s": {"kT = 2 eV": {"value": 7.8e-17, "with_the_methods'_highest_and_lowest_ionisation_energies": [7.4e-17, 8.6e-17]}, "kT = 3 eV": {"value": 8.8e-16, "with_the_methods'_highest_and_lowest_ionisation_energies": [8.5e-16, 9.3e-16]}, "kT = 5 eV": {"value": 7.7e-15, "with_the_methods'_highest_and_lowest_ionisation_energies": [7.5e-15, 7.9e-15]}, "kT = 10 eV": {"value": 5.1e-14, "with_the_methods'_highest_and_lowest_ionisation_energies": [5e-14, 5.2e-14]}}, "on_G₀W₀'s_levels": {"G₀W₀_levels_[binding_eV,kinetic_eV,electrons,make-up]": [[11.3, 60.1, 4, "89% O 2p"], [12.9, 63.0, 2, "92% O 2p"], [13.2, 55.8, 2, "65% O 2p"], [13.5, 58.3, 2, "86% O 2p"], [15.1, 32.6, 2, "50% C 2p, 30% H 1s"], [15.1, 37.8, 2, "42% C 2p, 30% O 2p"], [15.6, 49.4, 2, "60% O 2p"], [16.0, 40.8, 2, "49% O 2p, 21% P 3p"], [16.6, 51.4, 2, "56% O 2p"], [18.8, 50.5, 2, "69% O 2p"], [20.9, 43.2, 2, "51% O 2p"], [24.3, 34.7, 2, "44% C 2s, 28% H 1s"], [30.1, 71.8, 2, "71% O 2s"], [32.5, 73.2, 2, "73% O 2s"], [33.7, 61.3, 2, "63% O 2s"], [279.9, 435.4, 2, "99% C 1s", "DFT's"], [523.1, 793.8, 6, "100% O 1s", "DFT's"]], "BEB_cross_section_Å²": {"12 eV": 0.0915, "15 eV": 0.754, "20 eV": 2.9, "30 eV": 6.46, "50 eV": 9.89, "70 eV": 11.0, "100 eV": 11.1, "200 eV": 9.29, "500 eV": 5.68, "1000 eV": 3.5}, "its_peak": {"eV": 88, "Å²": 11.1}, "BEB_rate_coefficient_for_Maxwellian_electrons_m³_per_s": {"kT = 2 eV": 1.1e-16, "kT = 3 eV": 1.2e-15, "kT = 5 eV": 1e-14, "kT = 10 eV": 6.3e-14}, "agreement": "Its first level, at 11.27 eV, is 3% above ωB97M-V's vertical ionisation energy. Its peak is 14% above that on Hartree–Fock's levels, and its rate at kT = 3 eV is 40% above theirs."}, "in_ωB97M-V": {"dipole_moment_D": 1.55, "mean_polarisability_Å³": 6.93}, "atoms_in_ωB97X-D3(BJ)_Å": "C 0.000 0.000 0.000; P -1.779 0.072 0.114; O -2.109 1.477 -0.583; O -2.236 -1.037 -0.950; O -2.404 -0.089 1.432; H 0.338 -0.971 0.362; H 0.314 0.135 -1.036; H 0.426 0.790 0.618; H -2.845 1.914 -0.138; H -3.015 -1.509 -0.635", "run_times": ["ωB97X-D3(BJ) relaxations of a neutral species, with its vibrations, and its single points in four functionals and with spin–orbit coupling, and its ions at that structure, its Hartree–Fock orbitals and its dipole in small fields, in PySCF (10 atoms): 445 s on 4 vCPUs (AMD EPYC).", "ωB97X-D3(BJ) single points of a neutral and its cation, with the neutral's Hartree–Fock orbitals and G0W0 levels, in PySCF (10 atoms): 42 s on 4 vCPUs (AMD EPYC)."]}